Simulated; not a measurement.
{"formula": "CsRbMnF5", "space_group": "Pmmm", "property": "effective masses", "method": {"name": "r²SCAN+U without spin–orbit coupling or phonons, as the bare bands' conductivity masses, averaged over each edge's carriers at 300 K", "program": "The DFT code and BoltzTraP2 26.3.1"}, "notes": ["A carrier's mass is the harmonic mean over directions.", "The distance to the next band is the least at one k-point, among the states within 0.1 eV of the edge.", "The moments are held in their order, which a real crystal may have lost at 300 K. Another order, even of nearly the same energy, can halve or double a heavy mass.", "Values are capped at 50 mₑ. A heavier mass is only rough, and the interpolation's noise can make it far too light.", "These masses can depend strongly on the U, and with the same U two codes differed by a quarter in one of our tests. Real carriers in such a crystal may hop as small polarons, which are left out.", "The remaining notes are on the crystal's structure and ground state.", "In our tests on five chlorides and bromides, the gap in r²SCAN with a U was up to 1.5 eV too narrow. We have tested no fluoride, whose gap may be several eV too narrow.", "r²SCAN+U can choose the wrong magnetic order, or give one to a crystal that really has none."], "caution": "Some of these results are doubtful; see the notes after them.", "values": {"electron_mass_mₑ": "over 50", "electron_masses_by_direction_mₑ": {"along c": "over 50", "along b": "over 50", "along a": "over 50"}, "electron_density_of_states_mass_mₑ": 19, "effective_density_of_conduction_states_at_300_K_per_cm3": 2.1e+21, "distance_to_the_next_conduction_band_of_its_spin_eV": 1.91, "hole_mass_mₑ": 3.0, "hole_masses_by_direction_mₑ": {"along a": 1.0, "along c": "over 50", "along b": "over 50"}, "hole_density_of_states_mass_mₑ": 12, "effective_density_of_valence_states_at_300_K_per_cm3": 1.1e+21, "distance_to_the_next_valence_band_of_its_spin_eV": 1.48}, "structure": {"cell": {"a": 4.199, "b": 5.995, "c": 6.431}, "sites": [["Cs", "1a", 0, 0, 0], ["Rb", "1g", 0, 0.5, 0.5], ["Mn", "1d", 0.5, 0, 0.5], ["F", "1c", 0, 0, 0.5], ["F", "4v", 0.5, 0.221, 0.2957]], "relaxed_in": "r²SCAN+U (U = 1.7 eV on Mn)", "starting_structure": "a calculated one from the Open Quantum Materials Database"}, "ground_state": {"method": "r²SCAN+U", "program": "dft", "energy_above_hull_meV_per_atom": 0, "magnetic_order": "antiferromagnetic"}, "notes_on_the_results": {"notes": ["Electrons: 56 mₑ along c, 80 along b and 360 along a, with a harmonic mean of 90. Their density-of-states mass, with all bands and valleys, is 19.3 mₑ. At the edge's own wavevector, the next band of its spin lies 1.95 eV higher. Among the states within 0.1 eV of the edge, that vertical distance falls to about 1.91 eV.", "Holes: 1.01 mₑ along a, 2000 along c and 2300 along b, with a harmonic mean of 3.04. Their density-of-states mass, with all bands and valleys, is 12.2 mₑ. At the edge's own wavevector, the next band of its spin lies 1.62 eV lower. Among the states within 0.1 eV of the edge, that vertical distance falls to about 1.48 eV.", "The gap of these bands, 2.30 eV, is well under HSE06's, 4.11, but HSE06 can overstate the gaps of such compounds, so either may be the nearer.", "The magnetic cell is twice as large as the crystal's primitive cell. That folds the bands, so the next band can be the same one, brought from another wavevector."], "on_the_method": {"known_error": "We have no test on magnets or on bands as narrow as its electrons' and holes', whose masses depend strongly on the functional and the U, and whose real carriers often hop as small polarons."}}, "run_times": {"this_property": ["r²SCAN+U single point with band energies, 5 runs (16 atoms, 5×5×5 k-mesh, spin-polarised): from 20 s (bands at 42 k-points) to 64 s (bands at 320 k-points) on 16 vCPUs, summing to 3.5 min.", "BoltzTraP2, band interpolation and Boltzmann transport (16 atoms, 4 bands, 497 irreducible k-points): 6 s on 4 vCPUs (AMD EPYC).", "Together these used 57 vCPU-minutes."]}}